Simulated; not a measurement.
{"formula": "BaTi4O9", "space_group": "Pmmn", "property": "relaxed structure and ground state", "method": {"name": "RPBE", "program": "dft", "in_general": "The crystal is relaxed with density functional theory in a plane-wave PAW code, using RPBE, a GGA functional, with spin. DFT starts from a learned potential's guess (PET-MAD or PET-OMat) where that lies near the starting structure, and from the starting structure too where the guess goes far. A few collinear magnetic orders are tried wherever a moment survives, and the relaxation keeps the starting symmetry unless such an order lowers it. All this is at 0 K, for perfectly ordered crystals, without zero-point energy, spin–orbit coupling, a Hubbard U or long-range dispersion forces."}, "values": {"volume_Å3_per_atom": 13.14, "density_g_per_cm3": 4.27, "formation_energy_eV_per_atom": -2.916, "band_gap_eV": 2.77, "least_direct_gap_eV": 2.99, "magnetic_order": "none"}, "structure": {"origin_choice": 2, "cell": {"a": 3.834, "b": 14.804, "c": 6.485}, "sites": [["Ba", "2a", 0.25, 0.25, 0.2205], ["Ti", "4e", 0.25, 0.5391, 0.6983], ["Ti", "4e", 0.25, 0.628, 0.2498], ["O", "2b", 0.25, 0.75, 0.1701], ["O", "4e", 0.25, 0.0112, 0.3434], ["O", "4e", 0.25, 0.0982, 0.761], ["O", "4e", 0.25, 0.5988, 0.9332], ["O", "4e", 0.25, 0.6501, 0.5397]], "relaxed_in": "RPBE", "starting_structure": "a calculated one from the Materials Project", "before_relaxation": {"space_group": "Pmmn", "origin_choice": 2, "cell": {"a": 3.797, "b": 14.599, "c": 6.331}, "sites": [["Ba", "2a", 0.25, 0.25, 0.2123], ["Ti", "4e", 0.25, 0.5378, 0.6934], ["Ti", "4e", 0.25, 0.628, 0.2461], ["O", "2b", 0.25, 0.75, 0.1608], ["O", "4e", 0.25, 0.0104, 0.3493], ["O", "4e", 0.25, 0.0991, 0.7593], ["O", "4e", 0.25, 0.5957, 0.9381], ["O", "4e", 0.25, 0.6509, 0.5425]]}}, "notes_on_the_results": {"notes": ["Relaxed BaTi₄O₉: space group Pmmn, 28 atoms in the primitive cell, 13.14 Å³ per atom, 4.27 g/cm³", "Neighbours: Ba has 10 O (4 at 2.88, 4 at 3.11 and 2 at 3.18 Å) [2 more O at 3.62 Å]. Ti1 has 6 O (5 at 1.76 to 2.07 and 1 at 2.42 Å) [TiO₆ octahedron, uneven bonds, angles 76 to 109°]. Ti2 has 6 O at 1.88 to 2.15 Å [TiO₆ octahedron, uneven bonds, angles 78 to 102°]. O1 has 2 Ti at 1.88 Å (148° apart) and 2 Ba at 3.18 Å. O2 has 4 Ti (2 at 1.98, 1 at 2.15 and 1 at 2.42 Å). O3 has 3 Ti (2 at 1.97 and 1 at 2.07 Å). O4 has 2 Ti at 1.76 and 2.10 Å (162° apart) and 2 Ba at 3.11 Å. O5 has 2 Ti at 1.91 and 1.94 Å (112° apart) and 2 Ba at 2.88 Å. The shortest Ti–Ti distance is 3.15 Å, Ba–Ti 3.70 Å and Ba–Ba 3.83 Å.", "Formation energy: −2.916 eV per atom, from bcc Ba (space group Im-3m), hcp Ti (space group P6_3/mmc) and O₂ molecules.", "Magnetism: no moments survive from a start with parallel spins.", "Band gap (RPBE): 2.77 eV, indirect, from the zone-boundary point k = (0.5, 0.5, 0.5) to Γ. The least direct gap is 2.99 eV, at Γ. Here k is in the reciprocal axes of the conventional cell."]}, "run_times": {"this_calculation": ["RPBE single point, 2 runs (28 atoms): 14 s (24 k-points, spin-polarised) and 23 s (112 k-points) on 4 vCPUs (AMD EPYC).", "RPBE relaxation (28 atoms, 24 k-points, 9 steps): 23 s on 4 vCPUs (AMD EPYC).", "RPBE single point with band energies (28 atoms, 24 k-points, bands at 57 k-points): 15 s on 16 vCPUs (Intel Xeon).", "RPBE single point with band energies (28 atoms, 24 k-points, bands at 22 k-points): 13 s on 4 vCPUs (AMD EPYC).", "Together these used 8.9 vCPU-minutes."]}}